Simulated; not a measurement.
{"formula": "HgSn2As2", "space_group": "R-3m", "property": "optical response and colour of a metal", "method": {"name": "r²SCAN+rVV10", "program": "dft", "known_error": "In our tests on 21 metals, its reflectance near 633 nm missed the measured one by 4 percentage points in the median, but by 19 to 28 in copper, TiN and AuAl₂, and in an earlier test by 38 in VN."}, "notes": ["The spectrum is that of independent particles, without local fields or spin–orbit coupling. The free electrons' damping isn't calculated, but taken as 0.1 eV. The transitions between bands are smeared by 0.1 eV, and their lifetimes, which would smooth peaks and dips, are left out.", "A reflectance is a flat surface's at normal incidence, and the colour is that of its mirror reflection in daylight. They and ε are means over polarisations. The film is free-standing and has that mean ε, and the sunlight is AM1.5G. The sphere is far smaller than the wavelength, and a value for a range is a mean over photon energy.", "Local fields would change ε most for light polarised perpendicular to its layers.", "The lowest plasmon is taken as the first energy at which ε₁ rises through zero with an ε₂ under 2, or under 5 if that zero is sharp. The strongest peak of energy loss can lie far higher. Over 8 eV ε₁ often grazes zero, so the plasmon can be many eV wide, and another zero could have counted. Its energy hasn't been tested against measurement."], "structure": {"cell": {"a": 4.022, "c": 27.169}, "sites": [["Hg", "3a", 0, 0, 0], ["Sn", "6c", 0, 0, 0.4102], ["As", "6c", 0, 0, 0.2079]], "relaxed_in": "r²SCAN+rVV10", "starting_structure": "a calculated one from the Alexandria database"}, "values": {"unscreened_plasma_energy_of_free_electrons_eV": 5.51, "least_unscreened_plasma_energy_over_polarisations_eV": 4.73, "polarisation_of_plasmon_and_onset": "across c", "lowest_plasmon_eV": 13.86, "interband_onset_eV": null, "reflectance_percent": {"450 nm": 68, "550 nm": 62, "633 nm": 50, "650 nm": 48}, "permittivity_at_633_nm": {"ε1": 19, "ε2": 19}, "interband_ε2": {"0.5 eV": 44, "0.75 eV": 26, "1 eV": 12, "1.25 eV": 9.5, "1.5 eV": 10, "2 eV": 20, "3 eV": 17, "5 eV": 6.2}, "colour_CIELAB": {"L*": 82, "a*": -6, "b*": -6, "C*": 9}, "sunlight_absorbed_by_an_opaque_piece_percent": 41, "daylight_through_a_10_nm_film_percent": 12, "width_of_hyperbolic_range_eV": 0.0, "absorption_of_a_small_sphere_in_water_um2_per_um3": {"400 to 700 nm": 8.8, "700 to 1350 nm": 7.7}, "mean_interband_ε2_from_800_to_2500_nm": 19}, "ground_state": {"method": "r²SCAN+rVV10", "program": "dft", "energy_above_hull_meV_per_atom": 93, "magnetic_order": "none"}, "notes_on_the_results": {"notes": ["The free electrons' plasma energy is 5.51 eV (5.9 across c and 4.7 along c). The plasmon is given for light polarised across c, where the crystal conducts best. That polarisation's ε₁ first rises through zero at 1.38 eV, but with an ε₂ of 12 that is too damped to count as a plasmon. The lowest zero that is sharp, or has little loss, is the plasmon at 13.86 eV.", "Up to 8 eV, the mean ε₂ of the transitions between bands has a local peak of 43 at 2.3 eV. For light polarised across c, the ε₂ of the transitions between bands is already over 1 at 0.3 eV, the lowest energy that is looked at, so no onset is given. A clear window, in which it stays under 1 just above the plasmon, is looked for only where the plasmon lies under 5 eV.", "Between 0.5 and 5 eV, a small sphere of it in water absorbs with its most prominent peak at 1.31 eV, where its cross-section for each volume is 13 μm² per μm³ and ε is −1.0 + 9.0i for the polarisation that absorbs most. By 5 eV that cross-section has risen further, to 85. The sphere's plasmon needs ε₁ near −3.5 and a small ε₂.", "From 2.34 eV to 2.41 eV, ε₁ is negative for one polarisation and positive for another. But to count as hyperbolic it has to be larger in size than ε₂ in both, and no such range is 0.05 eV wide. Within that stretch it comes nearest at 2.37 eV, where ε is −2.8 + 36i across c and 4.9 + 52i along c."]}, "run_times": {"this_property": ["r²SCAN+rVV10 single point with independent-particle optics (5 atoms, 578 k-points, 36 empty bands): 22 min on 4 vCPUs (AMD EPYC)."]}}